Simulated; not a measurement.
{"formula": "C3H9F6N3O2V2", "space_group": "P222_1", "property": "band gap and magnetic moments under pressure", "method": {"name": "r²SCAN+U+rVV10 (U = 1 eV on V), from cells of slightly less and more volume with the shape and atoms relaxed, at 0 K", "program": "dft", "known_error": "In our tests of r²SCAN on nine mostly stiff crystals without moments, the gap's dE/d ln V was on average 1.0 eV from the measured one and its dE/dP 7 meV per GPa, though a soft crystal's error per GPa can be many times that, and those tests say nothing of a magnet's slopes."}, "notes": ["Its molecules, chains or layers are only weakly bound to one another, so the modulus, and any slope per GPa, is rough.", "The remaining notes are on the crystal's structure and ground state.", "r²SCAN+U+rVV10 can choose the wrong magnetic order, or give one to a crystal that really has none.", "A U can give moments to a compound with one d electron that really has none, as it does the metal SrVO₃, and VO₂, whose ions really pair."], "caution": "Some of these results are doubtful; see the notes after them.", "structure": {"cell": {"a": 3.84, "b": 6.513, "c": 19.643}, "sites": [["V", "4e", 0.4289, 0.4347, 0.0821], ["C", "2c", 0, 0.1993, 0.25], ["C", "4e", 0.1011, 0.1239, 0.7216], ["O", "4e", 0.4337, 0.4825, 0.8417], ["N", "2a", 0.939, 0, 0], ["N", "4e", 0.1598, 0.0782, 0.2948], ["H", "2c", 0, 0.3645, 0.25], ["H", "4e", 0.096, 0.0424, 0.04], ["H", "4e", 0.2133, 0.2481, 0.6927], ["H", "4e", 0.2162, 0.1218, 0.5132], ["H", "4e", 0.3097, 0.1242, 0.3353], ["F", "4e", 0.0701, 0.4121, 0.4331], ["F", "4e", 0.4286, 0.144, 0.096], ["F", "4e", 0.435, 0.3219, 0.9744]], "relaxed_in": "r²SCAN+U+rVV10 (U = 1 eV on V)", "starting_structure": "a measured one from the Crystallography Open Database"}, "values": {"gap_slope_with_pressure_meV_per_GPa": -5.6, "gap_slope_with_log_volume_eV": 0.12, "least_direct_gap_slope_with_log_volume_eV": 0.11, "log_moment_slope_with_log_volume": 0.02, "hydrostatic_bulk_modulus_GPa": 21.1}, "ground_state": {"method": "r²SCAN+U+rVV10", "program": "dft", "energy_above_hull_meV_per_atom": 105, "band_gap_eV": 2.64, "magnetic_order": "antiferromagnetic"}, "notes_on_the_results": {"notes": ["With 2% less and more volume (steps of 0.02 in ln V), and the shape and atoms relaxed, in the same magnetic order, the pressure changes by +0.46 and −0.38 GPa, which is a bulk modulus of 21.1 GPa. Each 1% of volume changes a by 0.02%, b by 0.31% and c by 0.67%.", "The r²SCAN+U+rVV10 gap changes by −3 meV when squeezed and by +2 meV when stretched, so dE/d ln V is 0.12 eV and dE/dP is −5.6 meV per GPa.", "The gap stays direct, so the least direct gap has nearly the same slope.", "The integral of the spin density's size, which is 0.11 μB per atom, changes by −0.05% when squeezed and by +0.05% when stretched, so d ln m/d ln V is 0.02.", "Its elastic constants didn't settle whether the structure is mechanically stable, and these results are for it with its symmetry kept.", "A slope of under 1 eV in the volume is within the method's error, so even its sign is unsure."]}, "run_times": {"this_property": ["r²SCAN+U+rVV10 relaxation in a fixed cell, 6 runs (100 atoms, 42 k-points, spin-polarised): from 2.2 min to 3.8 min (both of those: 5 steps) on 16 vCPUs, summing to 17 min.", "r²SCAN+U+rVV10 single point with band energies, 3 runs (100 atoms, 42 k-points, bands at 30 k-points, spin-polarised): 93 s to 2.7 min each on 16 vCPUs, summing to 6.8 min.", "Together these used 6.3 vCPU-hours."]}}